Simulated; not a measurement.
{"formula": "Mn5Rh6Si", "space_group": "Immm", "property": "electric field gradients and quadrupole couplings", "method": {"name": "r²SCAN", "program": "dft", "known_error": "In our tests on 74 crystals, none a known magnet or with a U, 83 quadrupole couplings lay typically 10% from the measured ones, but small ones can be far off, and in four salts with nearly degenerate d orbitals Fe's Mössbauer splittings were mostly 1.6 to 3 times too large."}, "notes": ["The gradients are for atoms at rest. Vzz is the tensor's principal value of largest size. A coupling is the size of eQVzz/h, for the isotope's tabulated quadrupole moment Q (Stone, IAEA, INDC(NDS)-0833, 2021). A site's number counts its element's sites in the structure's order.", "The remaining notes are on the crystal's structure and ground state.", "r²SCAN can give a metal moments that are too large, or that the real one lacks, and can choose the wrong order.", "r²SCAN's large moments on Mn made several metals' volumes over 5% too large in our tests."], "caution": "Some of these results are doubtful; see the notes after them.", "values": {"sites": {"Mn1": {"Vzz_1e21_V_per_m2": -2.41, "asymmetry": 0.76, "Vzz_axis": "along c", "isotope": "55Mn", "quadrupole_coupling_size_MHz": 19.2, "highest_NQR_line_MHz": 5.29}, "Mn2": {"Vzz_1e21_V_per_m2": -0.23, "asymmetry": 0.42, "isotope": "55Mn", "quadrupole_coupling_size_MHz": 1.86, "highest_NQR_line_MHz": 0.539}, "Mn3": {"Vzz_1e21_V_per_m2": -0.67, "asymmetry": 0.81, "Vzz_axis": "along c", "isotope": "55Mn", "quadrupole_coupling_size_MHz": 5.33, "highest_NQR_line_MHz": 1.45}, "Rh1": {"Vzz_1e21_V_per_m2": -0.9, "asymmetry": 0.98}, "Rh2": {"Vzz_1e21_V_per_m2": -2.19, "asymmetry": 0.1}, "Si": {"Vzz_1e21_V_per_m2": 0.24, "asymmetry": 0.72}}}, "structure": {"cell": {"a": 4.213, "b": 6.175, "c": 12.661}, "sites": [["Mn", "2a", 0, 0, 0], ["Mn", "4i", 0, 0, 0.3253], ["Mn", "4j", 0.5, 0, 0.1622], ["Rh", "4h", 0, 0.2282, 0.5], ["Rh", "8l", 0, 0.2599, 0.1613], ["Si", "2d", 0.5, 0, 0.5]], "relaxed_in": "r²SCAN", "starting_structure": "a calculated one from the Alexandria database"}, "ground_state": {"method": "r²SCAN", "program": "dft", "energy_above_hull_meV_per_atom": 0, "magnetic_order": "antiferromagnetic"}, "notes_on_the_results": {"notes": ["At Mn2, a coarser mesh of k-points changes the gradient by 5%.", "By Löwdin's projections, Mn1's d orbitals hold 5.48 electrons, and dxy + dx²−y² − (dxz + dyz)/2 − dz² is −0.04, with z along the axis of Vzz; Mn2's d orbitals hold 5.51 electrons, and dxy + dx²−y² − (dxz + dyz)/2 − dz² is +0.01, with z along the axis of Vzz; Mn3's d orbitals hold 5.49 electrons, and dxy + dx²−y² − (dxz + dyz)/2 − dz² is −0.04, with z along the axis of Vzz. These counts move charge from anions to cations, so they compare only between sites with like neighbours, and to about 0.03 electron. A positive imbalance makes Vzz more positive, but uneven p orbitals, which aren't counted, often outweigh it.", "At Rh1, Rh2 and Si, a coarser mesh of k-points may change the gradient by up to a quarter, or by 0.04 × 10²¹ V/m² where it is small.", "The gradients are those of the magnetic state, whose order, uneven filling of the orbitals or slight distortion can give a site a gradient or an asymmetry that the structure's symmetry forbids. Where it makes a site's atoms differ, the largest is given. Vzz runs from −0.23 to +0.02 at Mn2, from −0.67 to −0.51 at Mn3 and from −2.19 to −1.71 at Rh2. An NQR line leaves out the hyperfine field of that order, which would split it.", "Where the asymmetry is near 1, Vzz's sign and axis say little.", "The remaining notes are on the crystal's structure and ground state.", "In its magnetic order, a distortion shifts atoms by up to 0.02 Å, which is averaged out in the structure that is given."]}, "run_times": {"this_property": ["r²SCAN single point with electric field gradients, 2 runs (24 atoms, spin-polarised): 69 s (270 k-points) and 2.5 min (576 k-points) on 16 vCPUs (AMD EPYC).", "r²SCAN single point (24 atoms, 288 k-points, spin-polarised): 1.9 min on 16 vCPUs (AMD EPYC).", "Together these used 89 vCPU-minutes."]}}